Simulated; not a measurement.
{"formula": "Cu2WO4", "space_group": "P-1", "property": "dielectric response", "method": {"name": "r²SCAN perturbation theory, at 0 K", "program": "dft"}, "notes": ["In our tests on crystals that have gaps under 1.5 eV and no Pb or Bi, the electronic permittivity was up to 40% off.", "Our six compounds of Cu had electronic permittivities 15 to 38% too high.", "The indices and the reflectance, at normal incidence, hold well below the gap and above the vibrations, and the polarisability is by Clausius and Mossotti's relation. A single permittivity is a mean over directions, and the single index and the reflectance follow from the mean electronic permittivity. The principal indices are listed lowest first, and the birefringence is their spread.", "Tensors have x along a and y in the plane of a and b, and a Born tensor is that of the atom at its site's listed position, with a row for each direction of the field. An element's sites are numbered in the structure's order.", "The listed frequencies are harmonic, at Γ and transverse, with each degenerate set given once. Stability away from Γ wasn't calculated.", "The values leave out spin–orbit coupling.", "The remaining notes are on the crystal's structure and ground state.", "r²SCAN binds monovalent Cu in oxides too weakly against divalent Cu and the metal, by about 0.1 eV for each Cu atom in our test against measurement. So it makes Cu₂O unstable against CuO and Cu, though the real one is stable.", "r²SCAN puts Cu's and Ag's filled d levels too high, so such a compound's gap is typically 0.8 to 1.5 eV too narrow, and can close."], "caution": "Some of these results are doubtful; see the notes after them.", "values": {"static_permittivity": 11.7, "electronic_permittivity": 6.47, "ionic_permittivity": 5.21, "refractive_index": 2.54, "principal_refractive_indices": [2.431, 2.562, 2.636], "birefringence": 0.205, "reflectance_below_the_gap": 0.19, "electronic_polarisability_Å3_per_formula_unit": 13.5, "static_permittivity_tensor": [[10.8, 0.3, -0.1], [0.3, 12.4, -0.1], [-0.1, -0.1, 11.8]], "electronic_permittivity_tensor": [[6.76, 0.07, -0.2], [0.07, 6.3, -0.41], [-0.2, -0.41, 6.37]], "born_charges_e": [{"site": "Cu1", "mean": 0.9, "tensor": [[1.51, -0.16, -0.14], [-0.09, 0.61, 0.11], [-0.05, 0.12, 0.56]]}, {"site": "Cu2", "mean": 1.04, "tensor": [[1.04, -0.49, -0.31], [-0.09, 1.04, 0.01], [-0.4, 0.03, 1.04]]}, {"site": "Cu3", "mean": 0.98, "tensor": [[0.93, 0.13, -0.08], [-0.03, 1.15, -0.33], [0.08, -0.23, 0.84]]}, {"site": "Cu4", "mean": 0.96, "tensor": [[1.22, -0.06, -0.05], [-0.04, 0.84, 0.08], [-0.01, -0.04, 0.82]]}, {"site": "Cu5", "mean": 0.8, "tensor": [[0.79, 0.03, 0.17], [-0.38, 0.86, 0.39], [0.02, 0.22, 0.74]]}, {"site": "W1", "mean": 5.82, "tensor": [[6.08, 0.36, 0.16], [0.08, 5.43, -0.71], [0.72, -0.45, 5.96]]}, {"site": "W2", "mean": 5.64, "tensor": [[5.54, -0.36, 0.31], [0.16, 5.64, 0.37], [-0.14, 0.46, 5.74]]}, {"site": "O1", "mean": -1.65, "tensor": [[-1.5, 0.38, -0.87], [0.7, -1.51, 0.78], [-1.01, 0.69, -1.93]]}, {"site": "O2", "mean": -1.82, "tensor": [[-1.99, -1.09, 0.64], [-0.88, -1.95, 1.02], [0.46, 0.94, -1.52]]}, {"site": "O3", "mean": -1.74, "tensor": [[-2.3, 0.74, -1.07], [0.19, -1.08, -0.01], [-0.98, 0.27, -1.83]]}, {"site": "O4", "mean": -1.56, "tensor": [[-2.14, -0.77, 0.51], [-0.99, -1.57, 0.09], [0.61, 0.06, -0.98]]}, {"site": "O5", "mean": -2.39, "tensor": [[-2.29, -0.13, -0.12], [-0.11, -2.35, 0.03], [-0.05, 0.02, -2.54]]}, {"site": "O6", "mean": -2.24, "tensor": [[-1.76, 0.31, -0.53], [0.06, -1.39, -0.53], [-0.3, -1.13, -3.56]]}, {"site": "O7", "mean": -2.09, "tensor": [[-1.89, -0.05, 0.57], [0.03, -3.19, -0.47], [0.08, -0.1, -1.18]]}, {"site": "O8", "mean": -1.68, "tensor": [[-1.97, 0.85, 0.6], [1.28, -1.71, -0.77], [0.74, -0.78, -1.35]]}], "infrared_active_frequencies_cm-1": [57, 70, 79, 84, 86, 90, 99, 104, 107, 114, 119, 138, 141, 157, 185, 192, 206, 216, 219, 249, 262, 271, 283, 315, 318, 331, 370, 383, 411, 461, 465, 511, 553, 564, 580, 676, 698, 717, 792, 871, 911, 918], "permittivity_that_each_adds": [0.34, 0.33, 0.36, 0.13, 0.38, 0.19, 0.07, 0.01, 0.08, 0.01, 0.06, 0.1, 0.04, 0.01, 0.07, 0.02, 0.07, 0.02, 0.07, 0.1, 0.06, 0.03, 0.06, 0.47, 0.27, 0.04, 0.25, 0.01, 0.09, 0.0, 0.2, 0.24, 0.16, 0.11, 0.22, 0.04, 0.13, 0.08, 0.13, 0.1, 0.06, 0.04], "other_optical_frequencies_cm-1": [51, 68, 73, 82, 85, 92, 98, 100, 105, 115, 125, 153, 174, 192, 199, 211, 223, 233, 257, 273, 291, 344, 363, 370, 376, 416, 423, 445, 502, 548, 556, 605, 652, 709, 739, 827, 855, 905, 928], "highest_polar_longitudinal_frequency_cm-1": 933}, "structure": {"cell": {"a": 5.861, "b": 7.89, "c": 8.142, "alpha": 110.19, "beta": 95.1, "gamma": 93}, "sites": [["Cu", "1a", 0, 0, 0], ["Cu", "1b", 0, 0, 0.5], ["Cu", "2i", 0.1283, 0.3617, 0.0481], ["Cu", "2i", 0.143, 0.2423, 0.3368], ["Cu", "2i", 0.2193, 0.7041, 0.4013], ["W", "2i", 0.3475, 0.638, 0.7747], ["W", "2i", 0.4913, 0.072, 0.8201], ["O", "2i", 0.1341, 0.6645, 0.6025], ["O", "2i", 0.1389, 0.5415, 0.8754], ["O", "2i", 0.2493, 0.0652, 0.6696], ["O", "2i", 0.2801, 0.8215, 0.2472], ["O", "2i", 0.2921, 0.9226, 0.9488], ["O", "2i", 0.4196, 0.2871, 0.0086], ["O", "2i", 0.4342, 0.1735, 0.2867], ["O", "2i", 0.489, 0.4536, 0.658]], "relaxed_in": "r²SCAN", "starting_structure": "a calculated one from the Materials Project"}, "ground_state": {"method": "r²SCAN", "program": "dft", "energy_above_hull_meV_per_atom": 54, "magnetic_order": "none"}, "notes_on_the_results": {"notes": ["The k-mesh may be coarse for the vibrations. It wasn't refined further, since a small error in their forces would change the static permittivity by under 4%.", "The least direct gap is only 1.31 eV in r²SCAN, whose gaps are usually too narrow, so the electronic permittivity and the figures that follow from it may be too large. In our tests r²SCAN's ε∞ was 7% above measurement in GaAs, but 29% in Cu₂O, whose band edge has d states.", "Of the 5.21 that the ions add to the mean permittivity, 0.47 comes from the vibration at 315 cm⁻¹ (kinetic energy 80% O and 14% W). The lowest vibration that adds 0.1 or more is at 57 cm⁻¹ (69% Cu and 24% W), and adds 0.34. The polar vibrations' mean frequency, weighted by what each adds and taken over inverse squares, is 118 cm⁻¹.", "The lowest optical vibration's kinetic energy is 49% W, 34% Cu and 17% O, and the highest one's 95% O.", "The structure's symmetry forbids piezoelectricity.", "The remaining notes are on the crystal's structure and ground state.", "Learned potentials relaxed some other structures of this formula and put them higher, and DFT didn't calculate them, so one may still be lower."], "on_the_method": {"known_error": "In our tests against measurements, in r²SCAN, electronic permittivities over 5, in transition metals' compounds, were typically 16% too high (12 crystals), and static ones under 20 in those compounds were 13% off (10, mostly measured at room temperature)."}}, "run_times": {"this_property": ["r²SCAN DFPT Γ-point phonons, permittivity and Born charges with their ground state (28 atoms, 72 k-points, further k-points of its own for the field's response): 3.0 min on 16 vCPUs (AMD EPYC)."]}}